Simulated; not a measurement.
{"formula": "Tl3VS4", "space_group": "I-43m", "property": "piezoelectric response", "method": {"name": "r²SCAN+rVV10, from the Berry phases and stresses of strained cells, the Born charges and the vibrations at Γ, at 0 K, with the response to a field in r²SCAN", "program": "dft", "known_error": "In our tests of r²SCAN on three crystals like wurtzite, d₃₃ was 2 to 20% from the measured one, and a soft crystal's coefficients, or those whose electrons' and atoms' parts largely cancel, can be much further off."}, "notes": ["The coefficients are the independent ones of one domain, in Voigt's notation, with x along a and y in the plane of a and b. e is for a held strain, and d for a free crystal. Both change sign in the inverted crystal.", "The values leave out spin–orbit coupling.", "The remaining notes are on the crystal's structure and ground state.", "The gap in r²SCAN+rVV10 is typically 20 to 30% too narrow, by our tests."], "caution": "Some of these results are doubtful; see the notes after them.", "structure": {"cell": {"a": 7.503}, "sites": [["Tl", "6b", 0, 0.5, 0.5], ["V", "2a", 0, 0, 0], ["S", "8c", 0.1657, 0.1657, 0.1657]], "relaxed_in": "r²SCAN+rVV10", "starting_structure": "a measured one from the Crystallography Open Database"}, "values": {"largest_longitudinal_e_C_per_m2": 0.67, "largest_longitudinal_d_pC_per_N": null, "largest_shear_d_pC_per_N": null, "size_of_hydrostatic_d_pC_per_N": 0.0, "largest_longitudinal_g_mV_m_per_N": 333, "largest_thickness_coupling_k2_percent": 6.9, "largest_shear_thickness_coupling_k2_percent": null, "largest_clamped_film_e31f_C_per_m2": 1.18, "largest_harvesting_figure_GPa": 6.8, "e_C_per_m2": {"e14": -0.58}, "d_pC_per_N": null, "elastic_constants_GPa": {"C11": 60.6, "C12": 14.7, "C44": 3.9}}, "ground_state": {"method": "r²SCAN+rVV10", "program": "dft", "energy_above_hull_meV_per_atom": 0, "magnetic_order": "none"}, "notes_on_the_results": {"notes": ["Strain coefficient, for a free crystal, as calculated but too unsure to count: d₁₄ = −149 pC/N.", "The longitudinal e is largest in size along [111], at −0.67 C/m². Of that, −0.29 comes from the electrons with the atoms held, and −0.38 from the atoms' shifts, to which the vibration at 84 cm⁻¹ (47% S, 30% Tl and 23% V, by kinetic energy) gives −0.50.", "A plate's most nearly longitudinal thickness vibration has a coupling k² of up to 6.9%, with the plate's normal along [111]. Along it, the static permittivity with the cell held is 19.4, and the stiffness against stretching is 35 GPa. A shear thickness vibration's k² is too unsure to count as a result, since a small error in the forces would change it by more than a quarter.", "In a film that its substrate holds in the plane, the transverse coefficient e₃₁,f, which is the charge on its faces for a stretch in the plane, is up to 1.18 C/m² in size, with the film's normal along (x, y, z) = (0.68, 0.68, 0.28). With that normal, e₃₁,f is +1.18 C/m² for a stretch along (x, y, z) = (−0.19, −0.19, 0.96), against +0.41 for one across that. Of the +1.18, +0.52 comes from the electrons with the atoms held, and +0.66 from the atoms' shifts, to which the vibration at 84 cm⁻¹ (47% S, 30% Tl and 23% V, by kinetic energy) gives +0.89. The harvesting figure e₃₁,f²/ε is up to 6.8 GPa, with the normal along (x, y, z) = (0.67, 0.67, 0.30), where e₃₁,f is 1.17 C/m² in size and the film's relative permittivity is 22.8.", "The strain coefficients d are too unsure to count one by one, since together they would change by more than a quarter with C₁₁, C₂₂, … C₆₆ each 1 GPa stiffer and the vibrations stiffer by their likely error. Most of that change comes from the elastic constants. So stiffened, the largest longitudinal d would be 58.5 pC/N and the largest shear coefficient would be 101 pC/N. A plate's largest voltage coefficient g is less sensitive, and is 333 mV m/N in size, with the field along [111]. The crystal isn't polar, so an equal pressure on all sides gives no polarisation.", "Those oversensitive figures came out as follows: the shear k² 33.4%, the largest longitudinal d 85.9 pC/N and the largest shear coefficient 148.8 pC/N."]}, "run_times": {"this_property": ["r²SCAN+rVV10 finite-difference Γ-point phonons with their ground state (8 atoms, 5×5×5 k-mesh): 21 s on 16 vCPUs (AMD EPYC).", "r²SCAN DFPT permittivity and Born charges with their ground state (8 atoms, 5×5×5 k-mesh, further k-points of its own for the field's response): 11 s on 4 vCPUs (AMD EPYC).", "r²SCAN+rVV10 single point with Berry-phase polarisation, 3 runs (8 atoms, 4×4×4 k-mesh): 10 to 13 s each on 4 vCPUs (AMD EPYC), summing to 35 s.", "Together these used 8.7 vCPU-minutes."]}}